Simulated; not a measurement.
{"formula": "K2PaCl6", "space_group": "C2/m", "property": "effective masses", "method": {"name": "r²SCAN+rVV10 without spin–orbit coupling or phonons, as the bare bands' conductivity masses, averaged over each edge's carriers at 300 K", "program": "The DFT code and BoltzTraP2 26.3.1"}, "notes": ["A carrier's mass is the harmonic mean over directions.", "The distance to the next band is the least at one k-point, among the states within 0.1 eV of the edge.", "A density-of-states mass is that of one band with both spins which would hold as many carriers.", "The moments are held in their order, which a real crystal may have lost at 300 K. Another order, even of nearly the same energy, can halve or double a heavy mass.", "Values are capped at 50 mₑ. A heavier mass is only rough, and the interpolation's noise can make it far too light.", "In reality an actinide's 5f bands are much changed by spin–orbit coupling and by correlation, which are left out, so the figures for any edge that is made of them are only a rough guide.", "Coordinates of k are in the reciprocal axes of the conventional cell.", "The remaining notes are on the crystal's structure and ground state.", "Few compounds of Pa have been made, so a missing competing phase is likelier than usual.", "A partly filled 5f shell has several states in r²SCAN, and a calculation can end in one that is up to 0.1 eV per atom above the lowest, with another gap and another ranking of the magnetic orders.", "r²SCAN puts the filled 5f levels of protactinium too high and the empty ones too low, so the real gap may be much wider than r²SCAN's, as it was by 1.5 to 2 eV in our tests of three dioxides.", "With spin–orbit coupling a gap in r²SCAN+rVV10 is usually too narrow, so it needn't be nearer the real one than the gap without.", "r²SCAN+rVV10 can choose the wrong magnetic order, or give one to a crystal that really has none."], "caution": "Some of these results are doubtful; see the notes after them.", "values": {"electron_mass_mₑ": 14, "electron_masses_by_direction_mₑ": {"along b": 11, "at 3° from the normal to the ab plane": 14, "at 3° from a": 19}, "electron_density_of_states_mass_mₑ": 6.6, "effective_density_of_conduction_states_at_300_K_per_cm3": 4.2e+20, "conduction_bottom_at": "zone-boundary point k = (0, 0, 0.5)", "distance_to_the_next_conduction_band_of_its_spin_eV": 0.0, "distance_to_the_conduction_bottom_of_the_other_spin_eV": 0.39, "hole_mass_mₑ": "over 50", "hole_masses_by_direction_mₑ": {"along b": "over 50", "at 16° from a": "over 50", "at 16° from the normal to the ab plane": "over 50"}, "hole_density_of_states_mass_mₑ": 25, "effective_density_of_valence_states_at_300_K_per_cm3": 3.2e+21, "valence_top_at": "zone-boundary point k = (1, 0, 0)", "distance_to_the_next_valence_band_of_its_spin_eV": "over 3", "distance_to_the_valence_top_of_the_other_spin_eV": "over 3"}, "structure": {"cell": {"a": 12.499, "b": 7.182, "c": 7.415, "beta": 125.32}, "sites": [["K", "4i", 0.2401, 0, 0.7251], ["Pa", "2a", 0, 0, 0], ["Cl", "4i", 0.2504, 0, 0.1542], ["Cl", "8j", 0.0498, 0.2545, 0.2964]], "relaxed_in": "r²SCAN+rVV10", "starting_structure": "a guess, made by putting other elements into another crystal's structure, and relaxing or resizing it with learned potentials"}, "ground_state": {"method": "r²SCAN+rVV10", "program": "dft", "energy_above_hull_meV_per_atom": 15, "magnetic_order": "ferromagnetic", "kind_of_order_is_decided_in_this_method": false}, "notes_on_the_results": {"notes": ["The valence band comes within 0.02 eV of its top at the zone-boundary point k = (0, 0, 0.5) too.", "Holes, whose edge lies at the zone-boundary point k = (1, 0, 0): 1400 mₑ along b, 2600 at 16° from a and 5700 at 16° from the normal to the ab plane, with a harmonic mean of 2300. Their band comes within 0.02 eV of that edge at the zone-boundary point k = (0, 0, 0.5), where the gap counts as direct. Their density-of-states mass, that of one band with both spins which would hold as many carriers as all their valleys do, is 25.4 mₑ. At the edge's own wavevector, the next band of its spin lies 3.22 eV lower. Among the states within 0.1 eV of the edge, that vertical distance is no smaller. The other spin's edge lies about 3.24 eV lower.", "The gap of these bands, 1.32 eV, is well under HSE06's, 3.41, so their edges may be other states than the real ones, or have other shapes.", "The remaining notes are on the crystal's structure and ground state.", "The crystal lies 15 meV per atom above another structure of this formula, one from Alexandria in space group P2_1/c.", "The ground state's moments on protactinium are the spins alone, without the orbital moments that spin–orbit coupling brings. The real moments on protactinium, and their order, may be quite different, or they may vanish.", "The magnetic order is undecided, since the lowest states are too close to rank with confidence. The spins lie 7.2 Å or more apart and hardly couple, so they would be paramagnetic at all but the lowest temperatures."], "on_the_method": {"known_error": "We have no test on magnets or on bands as narrow as its electrons' and holes', whose masses depend strongly on the functional, and whose real carriers often hop as small polarons."}}, "run_times": {"this_property": ["r²SCAN+rVV10 single point with band energies, 5 runs (9 atoms, 144 k-points, spin-polarised): from 14 s (bands at 1 k-point) to 40 s (bands at 320 k-points) on 16 vCPUs (Intel Xeon), summing to 2.1 min.", "BoltzTraP2, band interpolation and Boltzmann transport (9 atoms, 10 bands, 312 irreducible k-points): 6 s on 4 vCPUs (AMD EPYC).", "Together these used 35 vCPU-minutes."]}}